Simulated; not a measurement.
{"material": "amorphous La₂O₃", "defect": "Rh in place of La", "method": "These results are calculated by density functional theory, in the hybrid HSE06 unless a key names another functional. The film is modelled by 6 periodic cells, with no surface, which were chosen from 9 for a low energy and a wide gap. First the learned potential PET-MAD-S 1.6 quenched them from the melt at about 400 K/ps, with springs to keep hot anions from pairing. r²SCAN then aged each by keeping whichever of over 100 local disturbances lowered it, and r²SCAN+rVV10 relaxed it to zero stress. Plain r²SCAN then relaxed its atoms once more. Each site is a random La atom of a cell. The film only relaxes about the defect, and isn't melted or annealed with it, so an impurity that was there during growth may be bonded otherwise. Our plane-wave PAW DFT code relaxed each charge at fixed volume and spin, first in r²SCAN (500 eV) from distorted starts and from the neighbouring charges' structures, and then in HSE06 (450 eV) from the best of those, at Γ. Spin–orbit coupling and zero-point motion are left out. Charged cells have Kumagai and Oba's correction, and vertical levels that of Gake et al., both in our own code, with the film's dielectric constants from perturbation theory in r²SCAN, at Γ in one to three of its cells.", "known_error": "In our tests, mostly on vacancies, H and main-group guests in oxides and nitrides, a site's thermodynamic level in HSE06 moved by 0.05 eV in VASP at the same structures (root mean square), by 0.2 in a cell four times as large, and by 0.2 with 60% more starts, which moved a mean of six sites by 0.1. Most hardly moved, and a few by 1 eV or more. Those starts moved HSE06's vertical levels by 0.4 eV, and formation energies in both HSE06 and r²SCAN by 0.2, apart from two sites in Si₃N₄. Where we compared them, HSE06's gaps of such cells lay from about 1.5 eV under measured ones (SiO₂ and AlN) to about 1 over (Nb₂O₅), so whether a level near an edge is in a real film's gap isn't settled.", "check_against_measurements": "In HSE06, eleven vertical levels in amorphous oxides were 0.9 eV from measured absorption, photoemission and detrapping energies (root mean square), which misses our bar of 0.6, though an absorption also has the attraction that these leave out. The error in a change was 1.2 eV, against 2.1 for predicting none. HSE06's thermodynamic levels in two silicate glasses failed against redox potentials in melts: under 80% of pairs were in order, and changes were worse than predicting none. A melt compensates each charge and these cells don't, and the errors follow the defect's charge, by about 1 eV for each unit.", "definitions": "A level is the Fermi level at which two relaxed charges are equal in energy, whatever barrier lies between them. A vertical level keeps the atoms of its first charge, and has no attraction between electron and hole. Each method's edges are its own highest filled and lowest empty levels of the same cell with nothing added. They can be tail states, and they and the film's own traps can lie on the miscoordinated atoms that a fast quench leaves. U is the level at which a charge gains an electron less that at which it loses one. It is given only at sites where every carrier is on or beside the defect, and the spin on the Rh changes in both steps with no bond between anions made or broken, so its mean needn't be the difference of the mean levels. A carrier counts as spread if under about half of it lies in a sphere of 15 atoms' volume. So small a cell can't hold a shallow, hydrogen-like state. A state with no unpaired electron is spin-restricted. Each method has its own state of each charge, which is the lowest that it found, except that one with a spread carrier has to be 0.7 eV lower to count, and one with a carrier trapped elsewhere 0.5 eV. Charges that weren't tried can be lower, as the film itself can trap further carriers. A bond is any contact within 0.45 Å of the covalent radii's sum that no third atom bridges at over 80°. Formation energies have the Fermi level at the method's own valence edge, and exchange atoms with fcc Rh and double hcp La. They leave out what the glass itself gained, where undoing the defect shows a gain. If the Rh held all the change, its formal valence would be the charge plus 3. An atom's spin or share is that in its Voronoi cell.", "charges_tried": ["+1", "0", "−1", "−2"], "site": "2 of 6", "place_angstrom": [2.47, 1.95, 6.88], "bonds_of_the_La_that_was_there_in_r2scan": "O at 2.31, O at 2.33, O at 2.35, O at 2.43, O at 2.54, O at 2.76 Å", "the_host_cells_atoms_by_number_of_bonds_in_r2scan": {"La": {"5": 3, "6": 22, "7": 17}, "O": {"3": 2, "4": 45, "5": 16}}, "structure_before_relaxing_made_from_the_r2scan_host": {"lattice_angstrom": [[12.335, 0.01, 0.877], [-0.002, 11.913, -0.196], [0.878, -0.191, 12.396]], "positions_angstrom": {"La1": [11.72, 5.11, 2.46], "La2": [-0.55, 11.29, 6.89], "La3": [0.9, 1.71, 1.1], "La4": [11.91, 8.24, 10.0], "La5": [9.35, 4.81, 5.57], "La6": [5.28, 7.83, 4.28], "La7": [2.35, 6.82, 10.93], "La8": [1.89, 8.21, 2.51], "La9": [5.73, 7.85, 12.79], "La10": [8.53, 6.84, 8.87], "La11": [2.26, 8.27, 6.53], "La12": [7.99, 1.18, 5.45], "La13": [11.58, 1.24, 11.37], "La14": [8.39, 9.95, 6.96], "La15": [6.01, 4.24, 5.28], "La16": [12.45, 4.73, 8.74], "La17": [10.78, 10.87, 4.15], "La18": [6.68, 4.96, 1.93], "La19": [8.9, 7.6, 3.57], "La20": [12.09, 2.6, 5.4], "La21": [7.6, 1.67, 12.26], "La22": [9.28, 2.29, 2.24], "La23": [8.81, 10.61, 10.52], "La24": [4.78, 1.64, 3.23], "La25": [5.71, 0.94, 9.25], "La26": [4.99, 11.0, 5.89], "La27": [4.18, 5.23, 8.03], "La28": [11.47, 10.15, 0.89], "La29": [1.86, 11.37, 3.78], "La30": [7.36, 10.86, 2.18], "La31": [6.46, 4.61, 10.71], "La32": [4.02, 11.33, 0.02], "La33": [5.31, 8.68, 8.92], "La34": [8.42, 8.11, 0.33], "La35": [2.36, 10.85, 9.66], "La36": [3.16, 4.82, 1.18], "La37": [2.68, 2.66, 10.33], "La38": [10.42, 4.86, 11.69], "La39": [9.26, 2.66, 8.71], "La40": [11.43, 7.8, 6.16], "La41": [2.6, 4.99, 4.57], "O42": [13.7, 0.99, 9.83], "O43": [10.68, 9.62, 11.58], "O44": [9.04, 0.3, 3.48], "O45": [5.75, 0.48, 1.49], "O46": [4.12, 3.51, 6.28], "O47": [9.9, 0.02, 6.37], "O48": [3.83, 12.54, 10.68], "O49": [4.22, 10.81, 8.15], "O50": [10.41, 9.34, 8.23], "O51": [6.82, 8.51, 2.63], "O52": [7.16, 2.91, 3.63], "O53": [9.44, 6.22, 1.58], "O54": [1.07, 9.84, 7.94], "O55": [4.53, 5.93, 11.65], "O56": [6.68, -0.18, 10.95], "O57": [13.6, 3.72, 6.82], "O58": [6.92, 11.98, 7.09], "O59": [12.28, 0.83, 3.84], "O60": [8.77, 4.7, 9.81], "O61": [4.46, 9.42, 14.0], "O62": [2.85, 0.79, 2.04], "O63": [1.49, 7.08, 4.57], "O64": [8.97, 3.46, 13.06], "O65": [13.6, 8.9, 11.7], "O66": [9.36, 6.72, 6.78], "O67": [0.82, 0.82, 5.74], "O68": [2.44, 3.52, 12.39], "O69": [7.61, 9.08, 9.07], "O70": [3.99, 6.8, 2.36], "O71": [4.2, 6.32, 5.82], "O72": [7.81, 3.28, 6.62], "O73": [9.55, 9.46, 2.18], "O74": [2.21, 4.11, 8.59], "O75": [9.97, 7.04, 10.69], "O76": [10.15, 0.45, 9.63], "O77": [0.04, 12.14, -0.8], "O78": [4.74, 3.26, 9.47], "O79": [6.17, 6.3, 8.95], "O80": [8.75, 0.69, 0.34], "O81": [6.63, 6.41, 0.06], "O82": [4.5, 4.07, 3.35], "O83": [7.11, 6.02, 4.21], "O84": [11.06, 3.02, 0.91], "O85": [7.36, 2.37, 10.06], "O86": [0.24, 6.95, 7.19], "O87": [5.2, 3.7, 0.49], "O88": [6.73, 9.67, 0.01], "O89": [1.15, 6.62, 0.94], "O90": [3.41, 9.48, 4.81], "O91": [10.41, 3.51, 3.92], "O92": [3.61, 9.33, -1.38], "O93": [6.29, -0.03, 4.3], "O94": [11.18, 3.22, 10.17], "O95": [3.25, 7.37, 8.6], "O96": [12.62, 5.98, 11.01], "O97": [12.51, -1.95, 6.03], "O98": [9.59, 9.13, 5.15], "O99": [1.11, 3.88, 2.87], "O100": [6.24, 9.04, 6.2], "O101": [10.73, 3.74, 7.1], "O102": [12.7, 9.93, 2.89], "O103": [10.87, 6.38, 4.28], "O104": [3.54, 0.73, 5.07], "Rh105": [2.47, 1.95, 6.88]}}, "gap_in_hse06_ev": 4.82, "gap_in_r2scan_ev": 3.8, "levels": [{"charges": "+1/0", "above_valence_edge_in_hse06_ev": 1.23, "below_conduction_edge_in_hse06_ev": 3.59, "above_valence_edge_in_r2scan_ev": 0.78}, {"charges": "0/−1", "above_valence_edge_in_hse06_ev": 2.01, "below_conduction_edge_in_hse06_ev": 2.82, "above_valence_edge_in_r2scan_ev": 1.49}, {"charges": "−1/−2", "above_valence_edge_in_hse06_ev": 2.75, "below_conduction_edge_in_hse06_ev": 2.08, "above_valence_edge_in_r2scan_ev": 2.03}], "vertical_levels": [{"from_charge": "+1", "to_charge": "0", "above_valence_edge_in_hse06_ev": 2.32, "below_conduction_edge_in_hse06_ev": 2.5}, {"from_charge": "0", "to_charge": "+1", "above_valence_edge_in_hse06_ev": 0.2, "below_conduction_edge_in_hse06_ev": 4.62}, {"from_charge": "0", "to_charge": "−1", "above_valence_edge_in_hse06_ev": 3.04, "below_conduction_edge_in_hse06_ev": 1.79}, {"from_charge": "−1", "to_charge": "0", "above_valence_edge_in_hse06_ev": 1.01, "below_conduction_edge_in_hse06_ev": 3.81}, {"from_charge": "−1", "to_charge": "−2", "above_valence_edge_in_hse06_ev": 3.68, "below_conduction_edge_in_hse06_ev": 1.14}, {"from_charge": "−2", "to_charge": "−1", "above_valence_edge_in_hse06_ev": 1.77, "below_conduction_edge_in_hse06_ev": 3.05}], "u_by_charge_in_hse06_ev": {"0": 0.78, "−1": 0.74}, "states_in_hse06": [{"charge": "+1", "unpaired_electrons": 3, "carriers": "on or beside the defect", "lowest_of_the_charges_tried_at_fermi_levels": "below 1.23 eV", "formation_energy_in_r2scan_ev": 6.12, "correction_included_in_hse06_ev": -0.01, "bonds_of_the_added_Rh": "O at 1.82, O at 1.86, O at 1.91, O at 1.95 Å", "atoms_with_most_spin": [{"atom": "Rh105", "spin": 1.72}, {"atom": "O67", "spin": 0.44, "from_the_added_atom_angstrom": 1.8, "bonds": "Rh at 1.82, La at 2.45, La at 2.53 Å"}, {"atom": "O46", "spin": 0.35, "from_the_added_atom_angstrom": 1.9, "bonds": "Rh at 1.86, La at 2.45, La at 2.72 Å"}, {"atom": "O104", "spin": 0.23, "from_the_added_atom_angstrom": 1.9, "bonds": "Rh at 1.91, La at 2.48, La at 2.50, La at 2.52 Å"}], "other_minima": [{"uncorrected_energy_over_this_in_hse06_ev": 0.41, "unpaired_electrons": 1}], "unpaired_electrons_tried_in_either_method": [1, 3, 5], "starts": {"HSE06": 2, "r²SCAN": 15}, "largest_force_ev_per_angstrom": 0.03, "relaxed_positions_of_atoms_that_moved_over_0.15_angstrom": {"La1": [11.65, 5.02, 2.58], "La2": [-0.46, 11.46, 7.09], "La5": [9.43, 4.93, 5.69], "La7": [2.23, 6.58, 10.76], "La8": [1.72, 7.98, 2.31], "La11": [2.24, 8.54, 6.62], "La13": [11.58, 1.27, 11.55], "La14": [8.31, 9.75, 6.95], "La16": [12.59, 4.81, 8.85], "La17": [10.96, 11.02, 4.33], "La18": [6.85, 5.02, 1.85], "La20": [12.05, 2.52, 5.58], "La21": [7.76, 1.66, 12.21], "La24": [4.88, 1.66, 3.11], "La25": [5.85, 1.05, 9.16], "La29": [2.16, 11.07, 3.34], "La32": [4.18, 11.33, -0.13], "La33": [5.2, 8.55, 8.95], "La34": [8.23, 8.19, 0.34], "La36": [3.2, 4.68, 1.05], "La37": [2.7, 2.48, 10.09], "La38": [10.34, 4.99, 11.64], "La39": [9.42, 2.71, 8.77], "La41": [2.56, 5.1, 4.4], "O42": [13.38, 0.73, 10.14], "O44": [9.11, 0.3, 3.62], "O46": [4.3, 2.96, 6.34], "O47": [10.38, 0.74, 6.36], "O48": [3.95, 12.38, 10.36], "O49": [3.88, 10.2, 7.87], "O50": [10.27, 9.72, 8.44], "O53": [9.11, 6.27, 1.61], "O54": [0.95, 9.83, 8.03], "O57": [14.02, 3.75, 7.05], "O58": [7.03, 11.87, 7.06], "O59": [12.61, 0.79, 4.11], "O61": [4.2, 9.44, 14.04], "O62": [2.98, 0.7, 1.91], "O66": [9.31, 6.98, 6.8], "O67": [1.14, 1.12, 6.13], "O68": [2.75, 3.12, 12.22], "O70": [3.8, 6.73, 2.36], "O71": [4.36, 5.97, 5.67], "O74": [2.27, 4.6, 9.17], "O75": [9.78, 7.16, 10.68], "O76": [10.1, 0.6, 9.82], "O77": [0.0, 12.07, -0.56], "O79": [6.08, 6.18, 8.88], "O80": [8.78, 0.7, 0.59], "O84": [11.19, 3.0, 1.23], "O88": [6.51, 9.69, 0.03], "O89": [1.01, 6.39, 0.78], "O91": [10.41, 3.47, 4.15], "O95": [3.23, 7.27, 8.45], "O96": [12.37, 6.06, 10.93], "O97": [12.54, -1.83, 6.23], "O98": [9.68, 9.28, 5.18], "O100": [6.26, 9.02, 6.03], "O101": [10.9, 3.94, 7.21], "O102": [12.63, 9.85, 3.0], "Rh105": [2.7, 2.07, 6.04]}}, {"charge": "0", "unpaired_electrons": 2, "carriers": "on or beside the defect", "lowest_of_the_charges_tried_at_fermi_levels": "above 1.23 eV and below 2.01 eV", "formation_energy_in_r2scan_ev": 6.91, "bonds_of_the_added_Rh": "O at 1.85, O at 1.86, O at 1.99, O at 2.05 Å", "atoms_with_most_spin": [{"atom": "Rh105", "spin": 1.32}, {"atom": "O67", "spin": 0.31, "from_the_added_atom_angstrom": 1.9, "bonds": "Rh at 1.86, La at 2.43, La at 2.62, La at 2.73 Å"}, {"atom": "O46", "spin": 0.29, "from_the_added_atom_angstrom": 1.9, "bonds": "Rh at 1.85, La at 2.38, La at 2.70, La at 3.04 Å"}], "unpaired_electrons_tried_in_either_method": [0, 2, 4], "starts": {"HSE06": 3, "r²SCAN": 12}, "largest_force_ev_per_angstrom": 0.022, "relaxed_positions_of_atoms_that_moved_over_0.15_angstrom": {"La2": [-0.5, 11.41, 7.04], "La5": [9.43, 4.85, 5.71], "La7": [2.23, 6.56, 10.77], "La8": [1.87, 8.09, 2.36], "La11": [2.29, 8.44, 6.65], "La13": [11.53, 1.22, 11.54], "La20": [12.21, 2.72, 5.46], "La28": [11.49, 10.0, 0.94], "La33": [5.23, 8.54, 8.99], "La36": [3.13, 4.71, 1.06], "La37": [2.64, 2.48, 10.08], "La38": [10.29, 4.96, 11.66], "La41": [2.63, 5.09, 4.45], "O42": [13.34, 0.73, 10.12], "O46": [4.19, 3.11, 6.16], "O48": [3.87, 12.37, 10.39], "O49": [3.89, 10.14, 7.9], "O50": [10.32, 9.64, 8.46], "O57": [13.9, 3.84, 7.06], "O59": [12.39, 0.83, 4.09], "O66": [9.5, 6.79, 6.9], "O67": [1.11, 1.05, 5.87], "O68": [2.69, 3.12, 12.22], "O71": [4.38, 6.07, 5.71], "O74": [2.24, 4.59, 9.17], "O75": [9.77, 7.16, 10.69], "O76": [10.05, 0.56, 9.83], "O77": [-0.03, 12.03, -0.57], "O79": [6.09, 6.18, 8.87], "O80": [8.69, 0.69, 0.61], "O84": [11.15, 2.99, 1.18], "O89": [1.06, 6.46, 0.83], "O91": [10.44, 3.51, 4.09], "O95": [3.25, 7.24, 8.51], "O96": [12.35, 6.04, 10.98], "O97": [12.54, -1.78, 6.17], "O100": [6.41, 9.07, 5.89], "O101": [10.87, 3.74, 7.18], "Rh105": [2.64, 2.1, 5.95]}}, {"charge": "−1", "unpaired_electrons": 1, "carriers": "on or beside the defect", "lowest_of_the_charges_tried_at_fermi_levels": "above 2.01 eV and below 2.75 eV", "formation_energy_in_r2scan_ev": 8.4, "correction_included_in_hse06_ev": 0.12, "bonds_of_the_added_Rh": "O at 1.94, O at 1.99, O at 2.00, O at 2.08 Å", "atoms_with_most_spin": [{"atom": "Rh105", "spin": 0.78}], "unpaired_electrons_tried_in_either_method": [1, 3], "starts": {"HSE06": 1, "r²SCAN": 14}, "largest_force_ev_per_angstrom": 0.034, "relaxed_positions_of_atoms_that_moved_over_0.15_angstrom": {"La2": [-0.47, 11.42, 7.01], "La5": [9.45, 4.81, 5.69], "La7": [2.24, 6.56, 10.76], "La11": [2.28, 8.4, 6.61], "La13": [11.53, 1.2, 11.54], "La20": [12.27, 2.69, 5.5], "La27": [4.1, 5.07, 7.93], "La28": [11.52, 9.99, 0.94], "La33": [5.24, 8.52, 8.9], "La35": [2.3, 10.71, 9.63], "La36": [3.11, 4.73, 1.05], "La37": [2.63, 2.47, 10.07], "O42": [13.34, 0.71, 10.11], "O46": [4.19, 3.27, 6.07], "O48": [3.87, 12.37, 10.39], "O49": [3.89, 10.16, 7.89], "O50": [10.31, 9.62, 8.46], "O57": [13.87, 3.92, 7.07], "O59": [12.33, 0.83, 4.03], "O61": [4.41, 9.36, 13.87], "O66": [9.52, 6.74, 6.91], "O67": [1.03, 0.96, 5.82], "O68": [2.68, 3.15, 12.19], "O71": [4.39, 6.16, 5.7], "O74": [2.23, 4.58, 9.16], "O75": [9.78, 7.16, 10.69], "O76": [10.04, 0.56, 9.83], "O77": [-0.02, 12.03, -0.56], "O78": [4.73, 3.19, 9.33], "O79": [6.1, 6.15, 8.83], "O80": [8.7, 0.7, 0.6], "O84": [11.14, 3.01, 1.15], "O89": [1.11, 6.48, 0.85], "O91": [10.48, 3.51, 4.08], "O95": [3.24, 7.23, 8.49], "O96": [12.35, 6.04, 10.98], "O97": [12.51, -1.82, 6.17], "O100": [6.36, 9.06, 5.98], "O101": [10.87, 3.71, 7.18], "O102": [12.68, 9.84, 3.02], "Rh105": [2.61, 2.16, 5.89]}}, {"charge": "−2", "unpaired_electrons": 0, "carriers": "on or beside the defect", "lowest_of_the_charges_tried_at_fermi_levels": "above 2.75 eV", "formation_energy_in_r2scan_ev": 10.43, "correction_included_in_hse06_ev": 0.36, "bonds_of_the_added_Rh": "O at 2.02, O at 2.03, O at 2.11, O at 2.13 Å", "unpaired_electrons_tried_in_either_method": [0, 2, 4], "starts": {"HSE06": 2, "r²SCAN": 12}, "largest_force_ev_per_angstrom": 0.019, "relaxed_positions_of_atoms_that_moved_over_0.15_angstrom": {"La2": [-0.46, 11.42, 7.03], "La5": [9.51, 4.76, 5.68], "La7": [2.24, 6.54, 10.72], "La9": [5.66, 7.8, 12.62], "La13": [11.52, 1.19, 11.56], "La15": [6.16, 4.32, 5.3], "La20": [12.37, 2.68, 5.53], "La22": [9.28, 2.35, 2.39], "La27": [4.01, 4.97, 7.85], "La28": [11.53, 9.98, 0.95], "La31": [6.37, 4.54, 10.58], "La33": [5.23, 8.44, 8.8], "La35": [2.33, 10.65, 9.62], "La36": [3.11, 4.72, 1.01], "La37": [2.61, 2.41, 10.04], "La41": [2.76, 4.99, 4.43], "O42": [13.33, 0.65, 10.14], "O46": [4.32, 3.26, 5.89], "O48": [3.87, 12.34, 10.37], "O49": [3.85, 10.09, 7.84], "O50": [10.27, 9.59, 8.48], "O53": [9.55, 6.33, 1.57], "O57": [14.0, 4.04, 7.13], "O59": [12.32, 0.85, 4.04], "O61": [4.42, 9.35, 13.79], "O65": [13.59, 8.75, 11.63], "O66": [9.5, 6.71, 6.88], "O67": [0.93, 0.91, 5.85], "O68": [2.7, 3.11, 12.16], "O71": [4.41, 6.17, 5.66], "O74": [2.22, 4.54, 9.2], "O75": [9.77, 7.15, 10.69], "O76": [10.03, 0.55, 9.84], "O77": [-0.05, 12.04, -0.52], "O78": [4.71, 3.14, 9.27], "O79": [6.1, 6.09, 8.73], "O80": [8.7, 0.72, 0.62], "O82": [4.59, 4.08, 3.12], "O84": [11.13, 3.04, 1.13], "O87": [5.21, 3.69, 0.31], "O89": [1.14, 6.48, 0.83], "O91": [10.54, 3.51, 4.07], "O92": [3.68, 9.34, -1.53], "O95": [3.21, 7.16, 8.44], "O96": [12.35, 6.04, 10.97], "O97": [12.5, -1.86, 6.19], "O99": [1.21, 3.93, 2.74], "O100": [6.32, 9.01, 6.03], "O101": [10.93, 3.71, 7.19], "O102": [12.66, 9.82, 3.03], "O104": [3.59, 0.58, 5.05], "Rh105": [2.62, 2.18, 5.84]}}]}